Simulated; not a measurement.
{"formula": "LaNiO3", "space_group": "Imma", "property": "relaxed structure and formation energy", "method": {"name": "r²SCAN+U (U = 2.4 eV on Ni)", "program": "dft", "known_error": "On oxides and halides with a U in our tests, it missed measured formation enthalpies by 0.03 eV per atom and volumes by 1% on average. Its competing phases and elements may have used any of our builds. Put on one zero, their energies agreed within 0.13 meV per atom in nine of ten, but about one magnetic run in fifty ended in another state."}, "notes": ["A learned potential took the relaxation's first steps, and DFT finished it. No distortion of lower symmetry was looked for, except any that an order of spins or orbitals brings, so the crystal may be unstable against one.", "The hull is built from a list of measured and predicted phases of these elements, in the same method. Most of those were relaxed by a learned potential and then loosely by DFT, which in a few left the potential's cell as it was.", "The energies of the metals with a U, and of O₂, F₂ and Cl₂, each have a shift that is fitted to measured formation enthalpies.", "The states at the Fermi level are averaged over about 0.1 eV.", "A label such as O1 counts that element's sites, in the structure's order.", "The formation energy is relative to double hcp La, Ni's fitted energy and O₂'s fitted energy.", "r²SCAN+U can choose the wrong magnetic order, or give one to a crystal that really has none."], "caution": "Some of these results are doubtful; see the notes after them.", "structure": {"cell": {"a": 5.401, "b": 7.66, "c": 5.503}, "sites": [["La", "4e", 0, 0.25, 0.4969], ["Ni", "4a", 0, 0, 0], ["O", "4e", 0, 0.25, 0.9367], ["O", "8g", 0.25, 0.0344, 0.25]], "relaxed_in": "r²SCAN+U (U = 2.4 eV on Ni)", "before_relaxation": {"source": "a calculated one from the Open Quantum Materials Database", "space_group": "Imma", "cell": {"a": 5.395, "b": 7.655, "c": 5.506}, "sites": [["La", "4e", 0, 0.25, 0.4981], ["Ni", "4a", 0, 0, 0], ["O", "4e", 0, 0.25, 0.9299], ["O", "8g", 0.25, 0.036, 0.25]]}}, "values": {"formation_energy_eV_per_atom": -2.478, "energy_above_hull_meV_per_atom": 0, "band_gap_eV": 0.0, "states_at_fermi_level_per_eV_per_atom": 0.13, "unenhanced_sommerfeld_coefficient_mJ_per_K2_per_mol_of_atoms": 0.29, "density_g_per_cm3": 7.17, "volume_Å3_per_atom": 11.38, "magnetic_order": "ferromagnetic", "kind_of_order_is_decided_in_this_method": true, "net_moment_μB_per_formula_unit": 1.0, "dimensions_of_bonding": 3, "is_polar": false, "nearest_neighbours_Å": {"Ni–O": 1.95, "La–O": 2.42}, "neighbours": {"La": "11 O at 2.42 to 2.92 Å [1 more O at 3.08 Å]", "Ni": "6 O at 1.95 Å [NiO₆ octahedron]", "O1": "2 Ni at 1.95 Å (159° apart) and 3 La (1 at 2.42 and 2 at 2.73 Å)", "O2": "2 Ni at 1.95 Å (164° apart) and 4 La (2 at 2.53 and 2 at 2.92 Å)"}, "shortest_distances_of_other_pairs_Å": {"La–Ni": 3.31, "Ni–Ni": 3.83, "La–La": 3.83}, "lowest_mixture_of_other_formulas": [{"formula": "La2O2(O2)", "space_group": "C2/m", "share_of_atoms": 0.36, "formation_energy_eV_per_atom": -3.24, "structure_is_by_analogy": true}, {"formula": "La4Ni3O10", "space_group": "Cmce", "share_of_atoms": 0.34, "formation_energy_eV_per_atom": -2.717, "structure_is_from": "the Materials Project"}, {"formula": "Ni7O8", "space_group": "Fm-3m", "share_of_atoms": 0.3, "formation_energy_eV_per_atom": -1.166, "structure_is_from": "our own calculations"}], "energy_above_that_mixture_meV_per_atom": -38}, "measured": ["Measured at an unlisted temperature, in space group R-3c: a = 5.453 Å and c = 13.101 Å (García-Muñoz et al., Physical Review B, 1992; COD 1000308). The relaxed volume is 1.2% larger. The relaxed crystal is less symmetric than the measured one: its cell's shape differs by strains of up to 1.2%, and its atoms are displaced by up to 0.20 Å.", "Measurements find no magnetic order, down to 4 K, by beta-detected NMR, on a single crystal, for the crystal whose published structure has space group R-3c (Karner et al., arXiv:1906.07878, 2019).", "The measured bulk modulus is about 188 GPa, at room temperature, for the crystal whose published structure has space group R-3c (quoted by Masys and Jonauskas, arXiv:1501.07722, 2015).", "The measured Debye temperature is 465 K, from the low-temperature heat capacity, on a single crystal, for the crystal whose published structure has space group R-3c (Zhang et al., arXiv:1705.00570, 2017).", "The measured mean linear thermal expansion is 13.7 × 10⁻⁶/K, a mean over that range, from 298 to 1,223 K, by dilatometry, on a porous polycrystal, for the crystal whose published structure has space group R-3c (Yaremchenko et al., ECS Transactions, 2019).", "The measured resistivity is 125 μΩ cm, at 300 K, by a four-probe method, on a single crystal, for the crystal whose published structure has space group R-3c (Zhang et al., arXiv:1705.00570, 2017).", "The measured Sommerfeld coefficient is 11.7 mJ/K² per mole of formula units, on a single crystal, for the crystal whose published structure has space group R-3c (quoted by Zhang et al., Nature Communications, 2020).", "Measured on LaNiO3 (R-3c): Sommerfeld coefficient 2.34 mJ/(K² mol of atoms) (on a single crystal).", "Measured on LaNiO3 (phase not stated): band gap 0 eV (metallic, no gap).", "Measured on LaNiO3 (rhombohedral, R-3c): density 7.219 g/cm³.", "Measured on LaNiO3 (perovskite, R-3c): density 7.212 g/cm³ (from unit-cell volume).", "Measured on LaNiO3 (R-3c): volume 11.25 Å³/atom (diffraction)."], "notes_on_the_results": {"notes": ["Through its 11 O, La shares faces with 4 La and 6 Ni, edges with 2 La and 2 Ni, and corners with 10 La. Through its 6 O, Ni shares faces with 6 La, edges with 2 La, and corners with 6 Ni (Ni–O–Ni 159 to 164°).", "Another structure of this formula, a measured one (COD 1000308) in space group R-3c, lies 1 meV per atom below the crystal, which counts as a tie, and has nearly the same volume.", "Occupations of the d shells' natural orbitals, out of 1 for each spin, with U = 2.4 eV on Ni: Ni, majority 1.00 × 3, 0.85 × 2 and minority 1.00, 0.99 × 2, 0.24 × 2.", "The electrons with a U may settle in several states, and this is the lowest that a search found in this cell.", "Its electrons could fill whole bands, but these overlap the next by at least 0.74 eV.", "The crystal comes out as a metal with its U, which suits insulators: a U favours moments, and an order of charges or orbitals that would open a gap can be missed."]}, "run_times": {"relaxation_and_ground_state": ["The learned potential PET-OMat, first guess at the structure, which DFT may not use (10 atoms): 9 s on 4 vCPUs (AMD EPYC).", "r²SCAN+U single point, 26 runs: from 4 s to 20 s (both of those: 10 atoms, 48 k-points, spin-polarised, light settings) on 4 vCPUs (AMD EPYC), summing to 4.5 min.", "r²SCAN+U single point, 8 runs (spin-polarised): from 9 s (20 atoms, 96 k-points, light settings) to 43 s (40 atoms, 196 k-points) on 16 vCPUs (AMD EPYC), summing to 2.4 min.", "r²SCAN+U search for the lowest filling of the orbitals, 3 runs (10 atoms, 3×3×3 k-mesh, spin-polarised, light settings): 8 to 17 s each on 4 vCPUs (AMD EPYC), summing to 41 s.", "r²SCAN+U relaxation, 4 runs (spin-polarised): from 15 s (10 atoms, 7×7×7 k-mesh, 6 steps) to 47 s (40 atoms, 100 k-points, 5 steps) on 16 vCPUs (AMD EPYC), summing to 2.0 min.", "r²SCAN+U single point with band energies, 5 runs (10 atoms, 9×9×9 k-mesh, spin-polarised): from 11 s (bands at 22 k-points) to 34 s (bands at 1,031 k-points) on 16 vCPUs (AMD EPYC), summing to 87 s.", "Together these used 1.9 vCPU-hours."]}}